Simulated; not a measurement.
{"material": "amorphous SiO₂/largely crystalline HfO₂ with an oxide layer of 75% Ga and 25% C", "family": "dipole layers between amorphous silica and largely crystalline hafnia", "design": {"dopant": "C", "codopant": "Ga", "share": 75}, "added_cations_1e14_per_cm2": {"C": 1.81, "Ga": 5.44}, "method": "Learned potentials made this structure. NEP89 quenched the two films, and PET-MAD relaxed them, and then, with every mass set to 25 u, melted the middle of the stack at 5000 K, held it at 3200 K for 4.5 ps, cooled it to 1400 K in 9 ps and then to 100 K, and relaxed it. r²SCAN at 500 eV (PAW, Γ point, dipole correction) then relaxed it for up to 12 steps, towards 0.12 eV/Å. Atoms tagged 0 stayed where the potentials put them, and those tagged 2 moved as one body. The undoped stacks' and crystalline oxides' values were calculated beforehand in the DFT code, with the same PAW files. A threshold shift is the vacuum step of a blank, which is the same stack with a layer of HfO₂, less this stack's. In trials with C alone, no chain of bonds joined the silica to the hafnia in 12 of 16 cells. The shift of such a cell is that of two separate faces with the oxide between them, and not of a bonded gate stack. About half of the carbon was free CO₂.", "check_against_measurements": "This method missed its check: for six elements, differences between mean shifts were 0.32 V off, where 0.25 was allowed and predicting no change gives 0.44. That supports a large change's direction, and not its size. The other quantities are unchecked. No measured shift was compared for C. No measured shift was compared for Ga.", "limits": "There is no silicon channel, gate metal or fixed charge, and the layer was put at the interface by hand. The potentials have no explicit long-range electrostatics. PET-MAD's energies favour large dipoles more than r²SCAN's do, so it probably exaggerates differences between layers. The slab's free faces can set its gap. The melt's height is fixed by an assumed volume for each oxide, which the added thickness mostly repeats.", "note": "This is one small glass. Its step scatters from glass to glass by 0.6 to 1.2 V, depending on the layer, so only the mean of many is a prediction. A state's shares are as the DFT code divides it among the atoms, and another division would give other shares.", "zero_of_the_shifts": "The blank only adds HfO₂ to HfO₂, which should shift nothing, yet its vacuum step lies 0.26 ± 0.05 V from that of the stack with no layer, for an unknown cause. So the zero of these shifts is unsure by about that much, and those from the blank were mostly more negative than the measured ones.", "threshold_shift_of_all_cells_V": {"mean": 0.051, "standard_error": 0.082, "cells": 126, "mean_from_the_stack_with_no_layer": 0.314}, "r2SCAN": {"vacuum_step_hafnia_less_silica_eV": -1.213, "slab_gap_eV": 3.832, "highest_filled_state_shares": {"O": 0.95, "Si": 0.01, "Hf": 0.02, "Ga": 0.03, "C": 0.0}, "lowest_empty_state_shares": {"O": 0.56, "Si": 0.05, "Hf": 0.04, "Ga": 0.34, "C": 0.01}, "threshold_shift_V": -0.578, "largest_force_left_eV_per_angstrom": 0.107, "dopants": {"C": {"effective_coordination_number": 2.0, "oxygen_bond_angstrom": 1.161, "share_of_its_oxygens_on_Si": 0.0, "share_of_its_oxygens_on_Hf": 0.0}, "Ga": {"effective_coordination_number": 3.87, "oxygen_bond_angstrom": 1.862, "share_of_its_oxygens_on_Si": 0.33, "share_of_its_oxygens_on_Hf": 0.61}}, "Si_O_Si_bridges": 45, "oxygens_on_one_Si": 6, "O_O_bonds": 0}, "structure_from_the_learned_potentials": {"cell_angstrom": [10.5, 10.5, 29.0], "elements": "O O Si O Si O Si O O O O Si O Si O O Si O O O O O O Si O O O O Si O O O Si Si Si O O Si O O Si O Si O O Si Si O O Si O Si Si O Si Si O O O O O O O O O O O Si O O Si Si Hf O O Hf O Hf Hf O O O O O O Hf O Hf O O O O O Hf Hf O Hf Hf O O Hf Hf O O Hf Hf Hf O O Hf O Hf O O O O O O Hf Hf O O O Hf O Hf O O O O O O O O O O O O Hf O O O Hf Hf O O O Ga Ga O O Ga Ga O Ga O O C O O O Ga C O O", "tags": "111000110001001010101111110011110111101001001100010100001011100110110101222222112212222211212222122111211211212111222212121211211121111121121121111111111111111111111", "positions_angstrom": [[7.097, 3.038, 10.766], [3.362, 5.573, 10.224], [0.494, 6.177, 10.851], [10.055, 2.446, 9.03], [4.059, 4.326, 6.08], [10.076, 6.903, 7.871], [3.169, 6.342, 11.668], [8.207, 1.695, 12.633], [9.13, 8.247, 5.993], [6.52, 6.773, 7.834], [8.006, 0.011, 5.925], [4.526, 8.733, 10.66], [5.602, 4.932, 6.014], [1.937, 6.441, 5.772], [1.081, 7.311, 9.822], [5.473, 0.71, 6.662], [8.046, 6.684, 11.003], [7.048, 4.171, 8.066], [7.224, 7.097, 12.387], [9.766, 10.467, 7.778], [8.798, 0.466, 10.28], [5.468, 7.789, 9.779], [3.989, 9.825, 9.598], [3.157, 0.708, 9.502], [5.009, 3.852, 9.568], [9.577, 6.628, 11.459], [3.003, 5.303, 5.234], [2.064, 6.485, 7.397], [8.8, 0.358, 11.903], [8.516, 4.402, 12.647], [2.197, 3.364, 9.388], [1.302, 10.326, 16.084], [3.913, 1.186, 6.506], [6.699, 8.647, 12.816], [6.592, 4.127, 9.651], [5.502, 9.213, 11.882], [1.597, 6.046, 12.023], [9.46, 9.825, 6.288], [7.205, 5.49, 10.325], [7.665, 1.368, 8.119], [1.809, 9.397, 6.029], [8.04, 7.887, 9.901], [6.841, 5.403, 7.011], [6.835, 9.361, 8.038], [7.979, 9.619, 12.579], [0.664, 3.258, 9.935], [6.793, 7.977, 8.893], [0.389, 10.054, 5.504], [3.007, 0.001, 5.797], [3.78, 1.801, 12.222], [3.948, 2.685, 5.788], [3.51, 4.339, 9.184], [1.074, 7.456, 8.232], [0.328, 6.162, 5.467], [9.141, 1.09, 8.794], [9.542, 6.713, 6.345], [2.42, 0.826, 12.612], [3.537, 4.511, 7.56], [3.919, 1.623, 10.611], [4.96, 1.309, 13.216], [0.166, 4.78, 10.092], [3.166, 1.264, 7.952], [1.465, 8.93, 7.592], [0.69, 2.493, 11.37], [3.301, 7.919, 11.267], [2.218, 7.992, 5.267], [10.387, 0.149, 12.258], [7.517, 3.138, 12.346], [8.254, 5.712, 6.232], [1.64, 0.457, 10.103], [6.946, 0.243, 7.168], [1.136, 0.941, 11.599], [9.878, 8.837, 23.329], [2.875, 2.34, 21.76], [8.124, 4.744, 23.756], [8.127, 0.929, 22.24], [9.873, 2.342, 21.757], [4.626, 0.929, 22.244], [4.787, 5.092, 17.514], [8.11, 1.127, 20.044], [2.875, 7.587, 21.744], [1.126, 9.981, 23.761], [4.775, 8.816, 19.099], [8.13, 9.986, 23.762], [9.877, 5.06, 21.941], [6.377, 8.838, 23.333], [6.375, 10.314, 21.951], [1.128, 6.175, 22.224], [6.506, 3.803, 17.992], [0.021, 5.159, 14.55], [4.623, 9.985, 23.766], [9.964, 9.178, 18.266], [9.882, 7.588, 21.741], [2.877, 3.593, 23.342], [6.376, 3.596, 23.337], [8.124, 2.3, 23.713], [2.876, 2.42, 19.68], [9.875, 3.594, 23.339], [9.878, 10.314, 21.945], [3.071, 8.628, 14.138], [2.89, 10.389, 14.945], [8.118, 4.968, 18.48], [4.628, 2.298, 23.717], [8.084, 3.618, 19.958], [6.352, 7.634, 19.584], [1.126, 0.928, 22.239], [9.904, 2.533, 19.619], [1.104, 6.627, 20.018], [1.126, 7.539, 23.699], [9.786, 7.683, 19.585], [1.127, 4.738, 23.757], [1.007, 5.141, 18.259], [4.179, 3.719, 18.931], [2.036, 9.105, 18.942], [6.376, 5.061, 21.936], [8.129, 7.545, 23.695], [6.372, 2.34, 21.757], [2.878, 5.058, 21.943], [3.026, 7.559, 19.572], [8.127, 6.178, 22.222], [4.193, 10.089, 16.336], [4.628, 4.742, 23.758], [8.131, 6.358, 20.06], [2.876, 8.836, 23.332], [1.086, 1.158, 20.064], [8.246, 10.33, 18.41], [1.122, 2.295, 23.714], [2.966, 6.132, 18.148], [9.788, 1.185, 18.096], [6.466, 6.333, 17.988], [6.378, 7.591, 21.743], [6.394, 3.683, 13.518], [9.771, 3.887, 18.076], [3.177, 1.925, 14.984], [6.404, 0.851, 18.154], [4.746, 6.455, 20.147], [4.63, 7.544, 23.695], [7.988, 8.89, 19.805], [6.328, 2.394, 19.521], [2.876, 10.312, 21.948], [9.796, 6.365, 18.095], [4.615, 1.369, 20.144], [4.627, 6.177, 22.222], [1.082, 0.046, 18.006], [0.511, 2.905, 14.328], [3.585, 3.35, 12.641], [4.483, 3.854, 15.959], [4.636, 3.028, 14.178], [5.273, 9.929, 17.688], [1.72, 4.208, 16.732], [6.113, 8.34, 14.307], [7.522, 5.29, 13.88], [6.565, 7.457, 16.071], [1.226, 3.742, 19.696], [4.268, 7.345, 14.32], [8.3, 0.426, 15.932], [4.161, 6.13, 12.936], [0.279, 4.036, 14.428], [8.384, 2.703, 15.529], [7.641, 6.095, 15.44], [4.846, 6.69, 15.964], [2.834, 2.854, 16.453], [8.357, 1.57, 15.716], [2.503, 1.635, 17.855], [6.862, 8.857, 17.321]]}, "structure_after_r2SCAN": {"cell_angstrom": [10.5, 10.5, 29.0], "elements": "O O Si O Si O Si O O O O Si O Si O O Si O O O O O O Si O O O O Si O O O Si Si Si O O Si O O Si O Si O O Si Si O O Si O Si Si O Si Si O O O O O O O O O O O Si O O Si Si Hf O O Hf O Hf Hf O O O O O O Hf O Hf O O O O O Hf Hf O Hf Hf O O Hf Hf O O Hf Hf Hf O O Hf O Hf O O O O O O Hf Hf O O O Hf O Hf O O O O O O O O O O O O Hf O O O Hf Hf O O O Ga Ga O O Ga Ga O Ga O O C O O O Ga C O O", "tags": "111000110001001010101111110011110111101001001100010100001011100110110101222222112212222211212222122111211211212111222212121211211121111121121121111111111111111111111", "positions_angstrom": [[7.146, 3.052, 10.728], [3.361, 5.619, 10.176], [0.506, 6.194, 10.824], [10.055, 2.446, 9.03], [4.059, 4.326, 6.08], [10.076, 6.903, 7.871], [3.18, 6.342, 11.64], [8.255, 1.75, 12.609], [9.13, 8.247, 5.993], [6.52, 6.773, 7.834], [8.006, 0.011, 5.925], [4.523, 8.716, 10.601], [5.602, 4.932, 6.014], [1.937, 6.441, 5.772], [1.089, 7.347, 9.823], [5.473, 0.71, 6.662], [8.069, 6.704, 10.968], [7.048, 4.171, 8.066], [7.232, 7.142, 12.334], [9.766, 10.467, 7.778], [8.819, 0.478, 10.27], [5.468, 7.741, 9.766], [3.923, 9.728, 9.498], [3.164, 0.649, 9.452], [5.02, 3.878, 9.575], [9.594, 6.646, 11.438], [3.003, 5.303, 5.234], [2.064, 6.485, 7.397], [8.852, 0.409, 11.884], [8.574, 4.464, 12.583], [2.213, 3.373, 9.395], [1.519, 10.698, 15.699], [3.913, 1.186, 6.506], [6.737, 8.726, 12.697], [6.601, 4.144, 9.642], [5.549, 9.282, 11.745], [1.608, 6.033, 11.994], [9.46, 9.825, 6.288], [7.219, 5.509, 10.307], [7.665, 1.368, 8.119], [1.809, 9.397, 6.029], [8.055, 7.911, 9.879], [6.841, 5.403, 7.011], [6.835, 9.361, 8.038], [8.036, 9.656, 12.504], [0.663, 3.29, 9.896], [6.793, 7.977, 8.893], [0.389, 10.054, 5.504], [3.007, 0.001, 5.797], [3.874, 1.856, 12.058], [3.948, 2.685, 5.788], [3.52, 4.35, 9.182], [1.074, 7.456, 8.232], [0.328, 6.162, 5.467], [9.141, 1.09, 8.794], [9.542, 6.713, 6.345], [2.474, 0.959, 12.475], [3.537, 4.511, 7.56], [4.052, 1.52, 10.49], [4.88, 1.312, 13.202], [0.174, 4.819, 10.027], [3.166, 1.264, 7.952], [1.465, 8.93, 7.592], [0.668, 2.542, 11.335], [3.317, 7.927, 11.273], [2.218, 7.992, 5.267], [10.434, 0.205, 12.24], [7.583, 3.195, 12.294], [8.254, 5.712, 6.232], [1.647, 0.496, 10.062], [6.946, 0.243, 7.168], [1.145, 1.008, 11.541], [10.043, 9.224, 22.938], [3.039, 2.727, 21.369], [8.288, 5.131, 23.365], [8.292, 1.316, 21.85], [10.037, 2.729, 21.366], [4.79, 1.316, 21.853], [4.943, 5.402, 17.229], [8.339, 1.5, 19.686], [3.039, 7.974, 21.353], [1.291, 10.368, 23.37], [4.93, 9.206, 18.776], [8.294, 10.373, 23.371], [10.041, 5.447, 21.55], [6.542, 9.225, 22.942], [6.54, 10.701, 21.561], [1.292, 6.562, 21.833], [6.678, 4.175, 17.532], [-0.151, 5.789, 14.404], [4.788, 10.372, 23.376], [10.144, 9.577, 17.927], [10.046, 7.975, 21.35], [3.041, 3.98, 22.951], [6.54, 3.983, 22.946], [8.289, 2.687, 23.322], [3.037, 2.776, 19.315], [10.039, 3.981, 22.948], [10.042, 10.701, 21.554], [3.171, 8.877, 13.966], [3.159, 10.735, 14.596], [8.277, 5.342, 18.054], [4.792, 2.685, 23.326], [8.204, 3.989, 19.526], [6.526, 8.038, 19.23], [1.291, 1.316, 21.848], [10.056, 2.899, 19.226], [1.249, 7.039, 19.634], [1.291, 7.926, 23.309], [9.927, 8.062, 19.207], [1.291, 5.125, 23.366], [1.137, 5.558, 17.902], [4.517, 4.026, 18.754], [2.262, 9.466, 18.465], [6.541, 5.448, 21.545], [8.294, 7.932, 23.304], [6.536, 2.727, 21.366], [3.043, 5.445, 21.552], [3.194, 7.929, 19.199], [8.292, 6.565, 21.831], [4.424, 10.582, 16.03], [4.792, 5.129, 23.367], [8.294, 6.733, 19.668], [3.04, 9.223, 22.941], [1.254, 1.525, 19.685], [8.425, 10.724, 18.082], [1.286, 2.682, 23.323], [3.124, 6.399, 17.881], [9.951, 1.578, 17.686], [6.603, 6.703, 17.674], [6.543, 7.978, 21.352], [6.444, 3.759, 13.424], [9.942, 4.274, 17.719], [3.1, 2.341, 14.64], [6.602, 1.265, 17.8], [4.918, 6.841, 19.767], [4.794, 7.932, 23.304], [8.167, 9.279, 19.47], [6.409, 2.833, 19.122], [3.041, 10.7, 21.557], [9.934, 6.77, 17.698], [4.756, 1.666, 19.748], [4.791, 6.564, 21.831], [1.254, 0.41, 17.593], [0.63, 3.649, 13.95], [3.82, 3.444, 12.285], [4.517, 4.166, 15.703], [4.646, 3.272, 13.972], [5.449, 10.347, 17.405], [1.771, 4.736, 16.284], [6.144, 8.515, 14.178], [7.573, 5.393, 13.785], [6.645, 7.722, 15.892], [1.422, 4.124, 19.294], [4.268, 7.532, 14.18], [8.462, 0.72, 15.554], [4.151, 6.166, 12.934], [0.263, 4.723, 14.182], [8.603, 3.025, 15.306], [7.642, 6.238, 15.316], [4.897, 6.981, 15.809], [2.778, 3.302, 16.072], [8.547, 1.879, 15.42], [2.579, 2.1, 17.478], [7.003, 9.199, 17.057]]}, "run_times": ["melt and quench of 2 cells with the learned potential PET-MAD, 64 runs (165 atoms): 2,053 to 5,381 s each on 4 vCPUs (AMD EPYC, Intel Xeon).", "r²SCAN relaxation, 126 runs (165 atoms): 139 to 1,157 s each on 16 vCPUs (AMD EPYC, Intel Xeon).", "HSE06 single point, 4 runs (165 atoms): 400 to 751 s each on 16 vCPUs (AMD EPYC, Intel Xeon)."]}